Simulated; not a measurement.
{"formula": "Ca2YNpN4", "space_group": "P2/m", "property": "Bader charges", "method": {"name": "r²SCAN, with Bader's analysis of the density", "program": "our DFT code", "known_error": "In our tests on over 100 crystals, our DFT code's and VASP's mean charges of an element differed by 0.01 e in the median, and by about 0.3 e at most, in perchlorates, where our DFT code's match a calculation with all the electrons."}, "notes": ["A Bader charge is not an oxidation state: in a salt it's usually smaller, and in an alloy it also counts how the atoms share the space.", "Our own script averages the atoms' charges, and gives any maximum of the density on a bond between two like atoms of a non-metal or metalloid to those atoms.", "The values leave out spin–orbit coupling.", "The remaining notes are on the crystal's structure and ground state.", "A partly filled 5f shell has several states in r²SCAN, and a calculation can end in one that is up to 0.1 eV per atom above the lowest, with another gap and another ranking of the magnetic orders.", "The ground state's moments on neptunium are the spins alone, without the orbital moments that spin–orbit coupling brings. The real moments on neptunium, and their order, may be quite different, or they may vanish.", "r²SCAN puts the filled 5f levels of neptunium too high and the empty ones too low, so the real gap may be much wider than r²SCAN's.", "r²SCAN can choose the wrong magnetic order, or give one to a crystal that really has none."], "caution": "The crystal's structure or ground state is in some doubt; see the notes after the results.", "values": {"mean_charges_e": {"Ca": 1.45, "Y": 1.99, "Np": 2.17, "N": -1.77}, "mean_basin_volumes_Å3": {"Ca": 12.4, "Y": 12.9, "Np": 16.2, "N": 16.2}}, "structure": {"cell": {"a": 5.943, "b": 3.513, "c": 5.984, "beta": 108.34}, "sites": [["Ca", "1a", 0, 0, 0], ["Ca", "1e", 0.5, 0.5, 0], ["Y", "1f", 0, 0.5, 0.5], ["Np", "1g", 0.5, 0, 0.5], ["N", "2m", 0.2661, 0, 0.7116], ["N", "2n", 0.2633, 0.5, 0.2736]], "relaxed_in": "r²SCAN", "starting_structure": "a calculated one from the Alexandria database"}, "ground_state": {"method": "r²SCAN", "program": "our DFT code", "energy_above_hull_meV_per_atom": 8, "magnetic_order": "ferromagnetic", "kind_of_order_is_decided_in_this_method": false}, "notes_on_the_results": {"notes": ["The remaining notes are on the crystal's structure and ground state.", "The magnetic order is undecided, since the lowest states are too close to rank with confidence.", "The gap depends on the order: in r²SCAN and on the same k-points, another state, with opposed spins and no net moment, has a gap that is 0.13 eV wider."]}, "run_times": {"this_property": ["Our DFT code, r²SCAN single point with Bader charges (8 atoms, 320 k-points, spin-polarised): 31 s on 16 vCPUs (Intel Xeon)."]}}